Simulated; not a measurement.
{"formula": "MgRhCuGa", "space_group": "Pmmm", "property": "Bader charges", "method": {"name": "r²SCAN, with Bader's analysis of the density", "program": "our DFT code", "known_error": "In our tests on over 100 crystals, our DFT code's and VASP's mean charges of an element differed by 0.01 e in the median, and by about 0.3 e at most, in perchlorates, where our DFT code's match a calculation with all the electrons."}, "notes": ["A Bader charge is not an oxidation state: in a salt it's usually smaller, and in an alloy it also counts how the atoms share the space.", "Our own script averages the atoms' charges, and gives any maximum of the density on a bond between two like atoms of a non-metal or metalloid to those atoms.", "Electrons between the atoms, as in an electride, count as an atom's unless the density has a maximum there."], "structure": {"cell": {"a": 3.06, "b": 4.234, "c": 4.291}, "sites": [["Mg", "1a", 0, 0, 0], ["Rh", "1d", 0.5, 0, 0.5], ["Cu", "1f", 0.5, 0.5, 0], ["Ga", "1g", 0, 0.5, 0.5]], "relaxed_in": "r²SCAN", "starting_structure": "a calculated one from the Alexandria database"}, "values": {"mean_charges_e": {"Mg": 1.6, "Rh": -1.25, "Cu": -0.56, "Ga": 0.21}, "mean_basin_volumes_Å3": {"Mg": 5.1, "Rh": 20.8, "Cu": 15.9, "Ga": 13.8}}, "ground_state": {"method": "r²SCAN", "program": "our DFT code", "energy_above_hull_meV_per_atom": 106, "magnetic_order": "none"}, "run_times": {"this_property": ["Our DFT code, r²SCAN single point with Bader charges (4 atoms, 3,630 k-points): 52 s on 4 vCPUs (Intel Xeon)."]}}